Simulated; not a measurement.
{"material": "amorphous SiO₂/largely crystalline HfO₂ with an oxide layer of 50% B and 50% Lu", "family": "dipole layers between amorphous silica and largely crystalline hafnia", "design": {"dopant": "B", "codopant": "Lu", "share": 50}, "added_cations_1e14_per_cm2": {"B": 3.63, "Lu": 3.63}, "method": "Learned potentials made this structure. NEP89 quenched the two films, and PET-MAD relaxed them, and then, with every mass set to 25 u, melted the middle of the stack at 5000 K, held it at 3200 K for 4.5 ps, cooled it to 1400 K in 9 ps and then to 100 K, and relaxed it. r²SCAN at 500 eV (PAW, Γ point, dipole correction) then relaxed it for up to 12 steps, towards 0.12 eV/Å. Atoms tagged 0 stayed where the potentials put them, and those tagged 2 moved as one body. The undoped stacks' and crystalline oxides' values were calculated beforehand in the DFT code, with the same PAW files. A threshold shift is the vacuum step of a blank, which is the same stack with a layer of HfO₂, less this stack's.", "check_against_measurements": "This method missed its check: for six elements, differences between mean shifts were 0.32 V off, where 0.25 was allowed and predicting no change gives 0.44. That supports a large change's direction, and not its size. The other quantities are unchecked. No measured shift was compared for B. No measured shift was compared for Lu.", "limits": "There is no silicon channel, gate metal or fixed charge, and the layer was put at the interface by hand. The potentials have no explicit long-range electrostatics. PET-MAD's energies favour large dipoles more than r²SCAN's do, so it probably exaggerates differences between layers. The slab's free faces can set its gap. The melt's height is fixed by an assumed volume for each oxide, which the added thickness mostly repeats.", "note": "This is one small glass. Its step scatters from glass to glass by 0.6 to 1.2 V, depending on the layer, so only the mean of many is a prediction. A state's shares are as the DFT code divides it among the atoms, and another division would give other shares.", "zero_of_the_shifts": "The blank only adds HfO₂ to HfO₂, which should shift nothing, yet its vacuum step lies 0.26 ± 0.05 V from that of the stack with no layer, for an unknown cause. So the zero of these shifts is unsure by about that much, and those from the blank were mostly more negative than the measured ones. This layer's mean shift is negative from the blank and positive from the stack with no layer, so the calculation doesn't show which way it moves a threshold.", "threshold_shift_of_all_cells_V": {"mean": -0.141, "standard_error": 0.079, "cells": 125, "mean_from_the_stack_with_no_layer": 0.133}, "left_out_of_the_mean_because": "the gap was under 0.2 eV", "r2SCAN": {"vacuum_step_hafnia_less_silica_eV": -3.4, "slab_gap_eV": 0.052, "highest_filled_state_shares": {"O": 0.95, "Si": 0.05, "Hf": 0.0, "Lu": 0.0, "B": 0.0}, "lowest_empty_state_shares": {"O": 0.39, "Si": 0.0, "Hf": 0.61, "Lu": 0.0, "B": 0.0}, "threshold_shift_V": 1.774, "largest_force_left_eV_per_angstrom": 0.654, "dopants": {"B": {"effective_coordination_number": 2.9, "oxygen_bond_angstrom": 1.366, "share_of_its_oxygens_on_Si": 0.09, "share_of_its_oxygens_on_Hf": 0.82}, "Lu": {"effective_coordination_number": 4.87, "oxygen_bond_angstrom": 2.174, "share_of_its_oxygens_on_Si": 0.35, "share_of_its_oxygens_on_Hf": 0.71}}, "Si_O_Si_bridges": 41, "oxygens_on_one_Si": 14, "O_O_bonds": 0}, "structure_from_the_learned_potentials": {"cell_angstrom": [10.5, 10.5, 29.0], "elements": "O O O Si O Si Si Si O O O O O O Si O Si Si O O O O O O Si O Si O O Si Si Si O Si O O O Si Si O O O O O O O O Si O O O Si O Si O O O O O O Si O Si O Si O Si O Si O Si O O O O O O O Hf O O O O O O Hf Hf Hf O Hf O Hf O O Hf O O O O O O O O O O Hf O O Hf O O O O Hf O Hf Hf O O O O Hf O Hf O O Hf O O O Hf Hf O O Hf Hf Hf Hf O Hf Hf O O Hf Lu O O O B O Lu B O B B Lu O O O O O O Lu O", "tags": "10100011111111100111100011000101010111110011101110101110000000100111000011211211212212221111122212121121122211221111222221211221111121222221222111111111111111111111", "positions_angstrom": [[5.328, 5.112, 10.278], [4.009, 0.845, 5.861], [3.536, 1.881, 12.936], [4.506, 9.771, 5.976], [3.148, 3.468, 6.328], [2.521, 4.906, 6.924], [3.789, 4.915, 9.817], [8.772, 3.022, 9.344], [7.643, 0.053, 11.55], [3.567, 8.132, 11.405], [1.026, 1.56, 12.044], [9.532, 2.423, 13.484], [2.758, 5.811, 10.68], [6.744, 6.134, 14.22], [6.078, 0.198, 11.139], [4.399, 2.02, 8.221], [7.486, 9.611, 6.167], [4.158, 1.963, 9.836], [4.761, 2.77, 15.171], [3.084, 0.888, 10.48], [7.626, 8.064, 12.427], [7.993, 0.663, 6.026], [10.472, 0.589, 6.41], [8.596, 8.468, 5.753], [9.325, 2.72, 15.088], [6.142, 3.611, 12.349], [9.773, 7.464, 6.308], [3.448, 8.718, 5.264], [9.188, 4.302, 8.438], [2.518, 1.004, 11.994], [3.411, 1.947, 6.923], [7.765, 6.549, 12.943], [0.634, 7.739, 5.419], [3.515, 1.864, 14.546], [2.069, 1.305, 7.581], [2.541, 10.054, 12.749], [1.28, 7.936, 9.934], [8.621, 9.248, 11.827], [2.233, 7.277, 11.053], [2.083, 2.484, 14.961], [2.666, 6.396, 6.216], [0.243, 10.16, 8.806], [9.316, 8.709, 10.438], [3.478, 3.372, 10.232], [1.362, 7.095, 12.428], [9.349, 5.873, 6.236], [5.785, 9.841, 9.859], [3.893, 9.146, 12.604], [9.208, 6.38, 13.723], [8.902, 1.745, 8.304], [5.533, 1.658, 10.666], [9.834, 4.478, 6.949], [7.614, 5.553, 11.682], [10.395, 2.696, 12.111], [9.643, 2.69, 10.688], [1.863, 9.152, 7.104], [10.144, 7.732, 7.885], [6.03, 9.548, 5.394], [9.42, 3.087, 6.144], [0.948, 4.583, 7.098], [9.185, 1.55, 6.704], [3.348, 5.159, 8.282], [6.583, 4.419, 11.032], [7.209, 9.273, 7.73], [2.166, 7.961, 5.99], [7.348, 3.492, 9.944], [10.452, 8.612, 9.256], [0.518, 4.173, 12.349], [1.078, 0.036, 7.466], [4.611, 9.432, 7.573], [5.838, 8.989, 8.528], [5.655, 7.423, 8.916], [3.563, 6.402, 18.74], [5.115, 7.978, 16.134], [1.66, 4.348, 23.683], [6.012, 6.086, 17.896], [0.534, 7.495, 19.809], [4.099, 0.839, 23.733], [10.056, 0.904, 18.098], [5.761, 4.451, 20.04], [1.695, 2.602, 21.727], [0.503, 4.278, 20.041], [1.659, 0.848, 23.68], [6.912, 7.843, 23.684], [8.266, 7.806, 19.94], [5.537, 4.343, 22.21], [0.288, 4.345, 22.208], [8.205, 6.092, 23.308], [3.088, 4.184, 19.79], [7.081, 2.771, 19.575], [8.853, 10.026, 19.0], [4.593, 8.016, 18.223], [5.684, 7.949, 19.963], [4.102, 4.341, 23.734], [5.536, 0.841, 22.211], [9.35, 0.844, 23.736], [3.814, 0.552, 15.46], [1.697, 9.593, 21.726], [0.404, 1.085, 19.921], [9.352, 4.343, 23.733], [1.149, 5.329, 17.749], [6.777, 8.807, 17.733], [9.668, 2.596, 21.918], [7.921, 9.021, 15.724], [4.573, 10.264, 18.118], [8.203, 9.591, 23.309], [9.673, 9.596, 21.92], [4.42, 2.591, 21.92], [7.065, 9.57, 19.699], [0.822, 2.578, 17.858], [6.947, 6.094, 21.724], [9.671, 6.094, 21.914], [5.891, 2.977, 17.939], [4.474, 4.504, 18.354], [3.124, 0.853, 19.648], [1.793, 5.867, 19.607], [8.202, 2.593, 23.311], [4.422, 9.59, 21.918], [6.948, 9.588, 21.727], [6.911, 4.345, 23.68], [1.661, 7.842, 23.677], [1.836, 3.745, 16.429], [1.698, 6.09, 21.721], [0.532, 5.722, 13.459], [10.487, 9.489, 17.142], [4.422, 6.091, 21.918], [0.286, 0.847, 22.21], [6.302, 0.899, 19.993], [3.355, 2.816, 17.622], [8.793, 6.518, 17.656], [9.722, 8.14, 18.529], [1.962, 2.45, 19.631], [9.353, 7.842, 23.73], [8.65, 2.29, 18.409], [0.288, 7.842, 22.205], [5.54, 7.841, 22.211], [2.952, 6.09, 23.306], [2.952, 2.593, 23.309], [4.102, 7.84, 23.734], [7.181, 6.144, 19.614], [2.953, 9.59, 23.308], [6.945, 2.592, 21.728], [6.908, 0.842, 23.68], [4.956, 1.41, 16.904], [6.239, 3.973, 14.281], [4.189, 8.332, 13.972], [2.9, 7.425, 15.756], [10.293, 3.865, 15.771], [2.799, 6.063, 15.763], [5.179, 10.085, 12.359], [9.767, 4.298, 18.132], [4.087, 7.969, 15.246], [7.835, 3.256, 15.317], [7.101, 9.663, 16.644], [3.475, 10.219, 19.024], [7.133, 6.984, 16.211], [1.803, 5.462, 15.029], [9.656, 1.29, 15.873], [9.641, 9.607, 13.02], [3.006, 8.954, 19.084], [6.693, 0.429, 16.58], [3.586, 5.141, 16.41], [9.766, 9.875, 15.037], [8.261, 4.52, 19.613]]}, "structure_after_r2SCAN": {"cell_angstrom": [10.5, 10.5, 29.0], "elements": "O O O Si O Si Si Si O O O O O O Si O Si Si O O O O O O Si O Si O O Si Si Si O Si O O O Si Si O O O O O O O O Si O O O Si O Si O O O O O O Si O Si O Si O Si O Si O Si O O O O O O O Hf O O O O O O Hf Hf Hf O Hf O Hf O O Hf O O O O O O O O O O Hf O O Hf O O O O Hf O Hf Hf O O O O Hf O Hf O O Hf O O O Hf Hf O O Hf Hf Hf Hf O Hf Hf O O Hf Lu O O O B O Lu B O B B Lu O O O O O O Lu O", "tags": "10100011111111100111100011000101010111110011101110101110000000100111000011211211212212221111122212121121122211221111222221211221111121222221222111111111111111111111", "positions_angstrom": [[5.414, 5.037, 10.168], [4.009, 0.845, 5.861], [3.628, 1.924, 12.925], [4.506, 9.771, 5.976], [3.148, 3.468, 6.328], [2.521, 4.906, 6.924], [3.847, 4.983, 9.788], [8.842, 3.013, 9.326], [7.667, 0.26, 11.412], [3.522, 8.394, 11.068], [1.078, 1.748, 12.268], [9.444, 2.707, 13.278], [2.918, 5.923, 10.717], [6.65, 6.523, 13.968], [6.092, 0.364, 11.019], [4.399, 2.02, 8.221], [7.486, 9.611, 6.167], [4.118, 2.065, 9.815], [4.821, 2.94, 15.062], [3.02, 1.008, 10.471], [7.599, 8.315, 12.275], [7.993, 0.663, 6.026], [10.472, 0.589, 6.41], [8.596, 8.468, 5.753], [9.343, 3.318, 14.797], [6.199, 3.836, 12.412], [9.773, 7.464, 6.308], [3.448, 8.718, 5.264], [9.188, 4.302, 8.438], [2.536, 1.125, 11.998], [3.411, 1.947, 6.923], [7.736, 6.789, 12.724], [0.634, 7.739, 5.419], [3.542, 2.053, 14.512], [2.069, 1.305, 7.581], [2.564, 10.155, 12.709], [1.238, 7.876, 9.818], [8.621, 9.442, 11.646], [2.268, 7.37, 10.921], [2.146, 2.82, 14.792], [2.666, 6.396, 6.216], [0.243, 10.16, 8.806], [9.275, 8.744, 10.34], [3.428, 3.463, 10.23], [1.402, 7.272, 12.315], [9.349, 5.873, 6.236], [5.788, 10.05, 9.731], [3.902, 9.27, 12.333], [9.143, 6.668, 13.598], [8.902, 1.745, 8.304], [5.48, 1.827, 10.68], [9.834, 4.478, 6.949], [7.653, 5.72, 11.534], [10.481, 2.916, 11.998], [9.901, 2.705, 10.534], [1.863, 9.152, 7.104], [10.144, 7.732, 7.885], [6.03, 9.548, 5.394], [9.42, 3.087, 6.144], [0.948, 4.583, 7.098], [9.185, 1.55, 6.704], [3.348, 5.159, 8.282], [6.661, 4.483, 11.002], [7.209, 9.273, 7.73], [2.166, 7.961, 5.99], [7.498, 3.436, 10.107], [10.436, 8.617, 9.202], [0.53, 4.421, 12.218], [1.078, 0.036, 7.466], [4.611, 9.432, 7.573], [5.838, 8.989, 8.528], [5.655, 7.423, 8.916], [3.663, 6.951, 18.359], [5.373, 8.717, 15.618], [1.726, 5.026, 23.226], [6.085, 6.728, 17.396], [0.553, 8.147, 19.358], [4.165, 1.517, 23.276], [10.08, 1.531, 17.748], [5.84, 5.128, 19.618], [1.761, 3.279, 21.27], [0.553, 4.964, 19.609], [1.725, 1.526, 23.223], [6.978, 8.52, 23.227], [8.273, 8.515, 19.549], [5.603, 5.02, 21.753], [0.354, 5.022, 21.751], [8.271, 6.769, 22.851], [3.129, 4.819, 19.451], [7.179, 3.47, 19.172], [8.806, 10.752, 18.64], [4.69, 8.488, 17.649], [5.721, 8.493, 19.505], [4.168, 5.019, 23.277], [5.602, 1.518, 21.754], [9.416, 1.522, 23.279], [3.715, 0.87, 15.629], [1.763, 10.27, 21.269], [0.529, 1.715, 19.531], [9.418, 5.021, 23.276], [1.278, 5.921, 17.317], [7.063, 9.3, 17.268], [9.734, 3.273, 21.461], [8.065, 9.747, 15.242], [4.99, 10.581, 18.092], [8.269, 10.268, 22.852], [9.739, 10.274, 21.463], [4.486, 3.268, 21.463], [6.939, 10.252, 19.186], [0.858, 3.238, 17.481], [7.013, 6.771, 21.267], [9.737, 6.771, 21.457], [5.957, 3.597, 17.555], [4.533, 5.099, 18.017], [3.252, 1.401, 19.022], [1.852, 6.532, 19.163], [8.268, 3.27, 22.854], [4.488, 10.268, 21.461], [7.014, 10.265, 21.27], [6.977, 5.023, 23.223], [1.727, 8.519, 23.22], [1.944, 4.282, 16.061], [1.764, 6.767, 21.264], [0.476, 5.968, 13.35], [10.485, 10.16, 16.766], [4.488, 6.768, 21.46], [0.352, 1.524, 21.753], [6.319, 1.637, 19.576], [3.385, 3.422, 17.377], [8.906, 7.132, 17.285], [9.695, 8.833, 18.141], [2.071, 3.057, 19.181], [9.419, 8.519, 23.273], [8.752, 2.998, 18.07], [0.355, 8.52, 21.748], [5.606, 8.518, 21.754], [3.019, 6.768, 22.849], [3.018, 3.27, 22.852], [4.168, 8.518, 23.277], [7.239, 6.857, 19.157], [3.019, 10.267, 22.851], [7.011, 3.269, 21.27], [6.975, 1.519, 23.223], [5.008, 1.875, 16.877], [6.125, 4.427, 14.271], [4.14, 8.273, 13.6], [3.275, 7.866, 15.732], [10.466, 4.488, 15.175], [3.009, 6.54, 15.478], [5.206, 10.201, 12.24], [9.833, 4.971, 17.769], [4.298, 8.364, 14.894], [7.944, 3.994, 15.145], [7.259, 10.261, 16.233], [3.606, 10.656, 18.633], [7.373, 7.623, 15.712], [1.985, 6.06, 14.734], [9.678, 1.979, 15.679], [9.719, 9.828, 12.76], [3.01, 9.477, 18.443], [6.75, 1.004, 16.344], [3.808, 5.541, 15.981], [9.926, 10.62, 14.608], [8.323, 5.222, 19.225]]}, "run_times": ["melt and quench of 2 cells with the learned potential PET-MAD, 64 runs (164 atoms): 3,859 to 5,714 s each on 4 vCPUs (AMD EPYC, Intel Xeon).", "r²SCAN relaxation, 127 runs (164 atoms): 118 to 786 s each on 16 vCPUs (AMD EPYC, Intel Xeon).", "HSE06 single point, 4 runs (164 atoms): 453 to 815 s each on 16 vCPUs (AMD EPYC, Intel Xeon)."]}